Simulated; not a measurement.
{"formula": "C17H13FN2OS", "space_group": "P-1", "property": "refractive index and optical absorption", "method": {"name": "r²SCAN+rVV10 by independent particles, moved to HSE06's gap, without excitons, local fields, phonons or spin–orbit coupling", "program": "dft", "known_error": "In our tests on three crystals of molecules or rare-gas atoms the refractive index was 6 to 9% too high, partly because their relaxed cells are denser than the measured ones."}, "notes": ["Local fields, which are strong in a molecule or a molecular ion, would lower the index most along its bonds, and can halve the birefringence, though they hardly changed a carbonate's.", "The onsets rest on HSE06's gap, which is too narrow in such crystals, and leave out excitons, which lower a real edge and so take back much of that error, or reverse it. In our two tests, that gap lay 0.3 and 0.4 eV above the measured edge of absorption.", "Coordinates of k are in the reciprocal axes of the conventional cell."], "caution": "The crystal's structure or ground state is in some doubt; see the notes after the results.", "structure": {"cell": {"a": 5.864, "b": 10.764, "c": 11.298, "alpha": 83.5, "beta": 77.25, "gamma": 76.36}, "sites": [["C", "2i", -0.0214, 0.0535, 0.1615], ["C", "2i", 0.1285, 0.1362, 0.6606], ["C", "2i", 0.0593, 0.9226, 0.3431], ["C", "2i", 0.107, 0.0206, 0.254], ["C", "2i", 0.1996, 1.0101, 0.8441], ["C", "2i", 0.1916, 0.6536, 0.0475], ["C", "2i", 0.2542, 0.1038, 0.7541], ["C", "2i", 0.2061, 0.8876, 0.4338], ["C", "2i", 0.2484, 0.5814, 0.6016], ["C", "2i", 0.2615, 0.6042, 0.9335], ["C", "2i", 0.2402, 0.78, 0.5079], ["C", "2i", 0.3331, 0.7226, 0.085], ["C", "2i", 0.3906, 0.309, 0.1038], ["C", "2i", 0.4068, 0.7573, 0.5927], ["C", "2i", 0.4719, 0.623, 0.855], ["C", "2i", 0.4545, 0.2588, 0.9907], ["C", "2i", 0.4498, 0.4292, 0.2687], ["H", "2i", 0.0141, 0.13, 0.094], ["H", "2i", 0.0282, 0.6378, 0.1082], ["H", "2i", 0.0429, 0.6457, 0.4715], ["H", "2i", 0.1848, 0.2026, 0.5869], ["H", "2i", 0.1526, 0.5502, 0.9035], ["H", "2i", 0.2988, 0.9835, 0.9169], ["H", "2i", 0.2447, 0.0704, 0.2594], ["H", "2i", 0.2781, 0.7619, 0.1737], ["H", "2i", 0.2676, 0.4198, 0.3093], ["H", "2i", 0.3137, 0.9545, 0.4425], ["H", "2i", 0.3982, 0.1509, 0.7549], ["H", "2i", 0.3391, 0.2068, 0.9636], ["H", "2i", 0.4567, 0.5302, 0.2626], ["O", "2i", 0.4661, 0.176, 0.3879], ["N", "2i", 0.1511, 0.6692, 0.5207], ["N", "2i", 0.3965, 0.6356, 0.648], ["S", "2i", 0.2025, 0.4338, 0.6382], ["F", "2i", 0.1829, 0.2923, 0.1768]], "relaxed_in": "r²SCAN+rVV10", "starting_structure": "a measured one from the Crystallography Open Database"}, "values": {"refractive_index_at_long_wavelengths": 1.96, "electronic_permittivity": 3.84, "refractive_index_at_589_nm": 2.15, "refractive_index_at_589_nm_by_polarisation": {"at 55° from c": 1.72, "at 36° from a": 2.09, "at 47° from c": 2.55}, "birefringence_at_long_wavelengths": 0.5, "birefringence_at_589_nm": 0.833, "abbe_number": null, "onset_of_direct_absorption_at_1_per_μm_eV": 2.62, "onset_above_band_gap_eV": 0.11, "onset_of_direct_absorption_at_10_per_μm_eV": 2.81, "direct_absorption_at_589_nm_per_μm": 0, "efficiency_of_an_ideal_solar_cell_0.5_μm_thick_by_direct_absorption_percent": 9.7}, "ground_state": {"method": "r²SCAN+rVV10", "program": "dft", "energy_above_hull_meV_per_atom": 225, "magnetic_order": "none"}, "notes_on_the_results": {"notes": ["Every transition is moved up by 0.60 eV, which makes the least direct gap 2.62 eV, as in HSE06. The band gap in HSE06 is 2.52 eV, and without phonons nothing is absorbed between the two.", "The transition across r²SCAN+rVV10's least direct gap, at a point near k = (0.14, 0.33, 0.42), is weak: its Kane energy 2|p|²/m is 0.28 eV, as a mean over polarisations. The first transition at that point whose mean Kane energy is 1 eV or more lies 0.32 eV higher.", "Some polarisation reaches 1 per μm at 2.62 eV, and at 4.11 eV all of them do, a spread of 1.49 eV. The first polarisation lies at 48° from b and the last at 47° from a, 58° apart.", "Up to 10 eV, the mean ε₂, smoothed by 0.1 eV, has peaks of 5.1 at 3.0 eV, 1.5 at 4.2 eV and 4.4 at 5.8 eV.", "The mean index rises by 0.3452 from 656 to 486 nm, for an Abbe number of 3.3, which doesn't count, since the crystal absorbs at or near those wavelengths.", "Sunlight (AM1.5G) offers 6.0 mA/cm² above the band gap of 2.52 eV, of which a film 500 nm thick on a mirror, with no reflection at its front, absorbs 4.8 by direct transitions. With only the radiative loss of a perfect absorber with that gap, a film's efficiency would be 9.7%.", "The remaining notes are on the crystal's structure and ground state.", "The crystal's relaxation moved far from the starting structure.", "Its volume ends 8% smaller and its cell's a ends 9% shorter than in the measured structure from which it began. The calculation leaves out thermal and zero-point expansion.", "In our tests on crystals of molecules, so narrow a gap in r²SCAN+rVV10 was typically 25 to 40% narrower than HSE06's, which may itself be too narrow."]}, "run_times": {"this_property": ["HSE06 single point with band energies (70 atoms, 16 k-points, bands at 5 k-points): 68 s on 32 vCPUs (Intel Xeon).", "r²SCAN+rVV10 single point with independent-particle optics (70 atoms, 36 k-points, 276 bands, k·p interpolation between the k-points): 45 s on 16 vCPUs (AMD EPYC).", "r²SCAN+rVV10 single point with independent-particle optics (70 atoms, 36 k-points, 1 k-point for the optics, 90 empty bands): 41 s on 16 vCPUs (AMD EPYC).", "Together these used 59 vCPU-minutes."]}}